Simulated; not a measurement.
{"formula": "K3InCl4", "space_group": "Cmmm", "property": "spin–orbit splittings at the band edges", "method": {"name": "r²SCAN with spin–orbit coupling", "program": "dft", "known_error": "In our tests on 11 semiconductors with no atom heavier than tellurium, r²SCAN's split-off energies were typically 5% under the measured ones (in Carrier and Wei, arXiv:cond-mat/0403409), while its gaps are usually too narrow, and its spin splittings have had only one test against measurement (Sakano et al., arXiv:1205.3005)."}, "notes": ["The bands, and so the gap, were made self-consistent with spin–orbit coupling, with no atom moved.", "The crystal has an inversion, which with time reversal keeps every level twofold, so no band's spins are split.", "Coordinates of k are in the reciprocal axes of the conventional cell.", "The remaining notes are on the crystal's structure and ground state.", "The gap of a halide in r²SCAN+rVV10 is typically 25 to 35% too narrow, by our tests."], "values": {"r²SCAN_gap_without_the_coupling_eV": 3.79, "r²SCAN_gap_with_the_coupling_eV": 3.76, "valence_top_at": "near k = (0.25, 0, 0.5)", "conduction_bottom_at": "zone-boundary point k = (0.5, 0.5, 0)", "valence_spin_splitting_meV": 0, "valence_spin_splitting_coefficient_α_eV_Å": 0, "conduction_spin_splitting_meV": 0, "conduction_spin_splitting_coefficient_α_eV_Å": 0}, "structure": {"cell": {"a": 8.886, "b": 12.519, "c": 4.417}, "sites": [["K", "2a", 0, 0, 0], ["K", "4f", 0.25, 0.25, 0.5], ["In", "2b", 0.5, 0, 0], ["Cl", "4h", 0.2438, 0, 0.5], ["Cl", "4i", 0, 0.2475, 0]], "relaxed_in": "r²SCAN+rVV10", "starting_structure": "a calculated one from the Alexandria database"}, "ground_state": {"method": "r²SCAN+rVV10", "program": "dft", "energy_above_hull_meV_per_atom": 41, "magnetic_order": "none"}, "notes_on_the_results": {"notes": ["Without the coupling, neither edge is a threefold level that lies clear of the other bands, so no split-off energy is given."]}, "run_times": {"this_property": ["r²SCAN single point, 2 runs (8 atoms): 4 s (45 k-points) and 9 s (144 k-points) on 4 vCPUs (AMD EPYC).", "r²SCAN single point with band energies, 2 runs (8 atoms, 45 k-points): 9 s (bands at 74 k-points) and 18 s (bands at 34 k-points) on 4 vCPUs.", "r²SCAN+SOC single point with band energies (8 atoms, 45 k-points, with a search for the band edges over many further k-points): 9 s on 16 vCPUs (AMD EPYC).", "Together these used 5.1 vCPU-minutes."]}}